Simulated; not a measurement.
{"formula": "LaRu2Ga2", "space_group": "I4/mmm", "property": "relaxed structure and formation energy", "method": {"name": "r²SCAN", "program": "dft", "known_error": "On alloys and other crystals with few anions or none in our tests, it missed measured formation enthalpies by 0.05 eV per atom and volumes by 1.5% on average. Its competing phases and elements may have used any of our builds. Put on one zero, their energies agreed within 0.13 meV per atom in nine of ten, but about one magnetic run in fifty ended in another state."}, "notes": ["A learned potential took the relaxation's first steps, and DFT finished it. No distortion of lower symmetry was looked for, except any that an order of spins or orbitals brings, so the crystal may be unstable against one.", "The hull is built from a list of measured and predicted phases of these elements, in the same method. Most of those were relaxed by a learned potential and then loosely by DFT, which in a few left the potential's cell as it was.", "In our tests the cohesive energies of 22 transition metals missed by 0.4 eV per atom on average, and a compound carries its elements' errors in proportion.", "The states at the Fermi level are averaged over about 0.1 eV.", "The formation energy is relative to double hcp La, hcp Ru and α-Ga.", "Our list of phases has no other structure of this formula, so none was compared."], "values": {"formation_energy_eV_per_atom": -0.43, "energy_above_hull_meV_per_atom": 84, "cohesive_energy_eV_per_atom": 4.87, "band_gap_eV": 0.0, "states_at_fermi_level_per_eV_per_atom": 0.96, "unenhanced_sommerfeld_coefficient_mJ_per_K2_per_mol_of_atoms": 2.25, "density_g_per_cm3": 8.39, "volume_Å3_per_atom": 19.02, "magnetic_order": "none", "list_of_orders": [{"order": "parallel spins", "energy_meV_per_magnetic_atom": -0.6}, {"order": "no moments", "energy_meV_per_magnetic_atom": 0}], "dimensions_of_bonding": 3, "is_polar": false, "nearest_neighbours_Å": {"Ru–Ru": 2.35, "Ru–Ga": 2.56, "La–Ru": 3.28}, "neighbours": {"La": "8 Ru at 3.28 Å and 8 Ga at 3.34 Å", "Ru": "1 Ru at 2.35 Å, 4 Ga at 2.56 Å and 4 La at 3.28 Å", "Ga": "4 Ru at 2.56 Å, 4 Ga at 3.06 Å and 4 La at 3.34 Å"}, "lowest_mixture_of_other_formulas": [{"formula": "LaRuGa2", "space_group": "Pnma", "share_of_atoms": 0.8, "formation_energy_eV_per_atom": -0.643, "structure_is_from": "OQMD"}, {"formula": "Ru", "share_of_atoms": 0.2}], "energy_above_that_mixture_meV_per_atom": 84}, "structure": {"cell": {"a": 4.326, "c": 10.16}, "sites": [["La", "2a", 0, 0, 0], ["Ru", "4e", 0, 0, 0.3845], ["Ga", "4d", 0, 0.5, 0.25]], "relaxed_in": "r²SCAN", "before_relaxation": {"source": "a calculated one from the Alexandria database", "space_group": "I4/mmm", "cell": {"a": 4.331, "c": 10.324}, "sites": [["La", "2a", 0, 0, 0], ["Ru", "4e", 0, 0, 0.3841], ["Ga", "4d", 0, 0.5, 0.25]]}}, "notes_on_the_results": {"notes": ["This is the lowest state found from seven collinear starts. The list's distances and energies, per Ru, are from rougher runs with fewer k-points, on the structure relaxed from parallel spins. With the two compared states relaxed and with the full k-points, the lowest of them loses its moments."]}, "run_times": {"relaxation_and_ground_state": ["The learned potential PET-MAD, first guess at the structure, which DFT may not use (5 atoms): 14 s on 4 vCPUs (AMD EPYC).", "r²SCAN single point, 22 runs: from 5 s (5 atoms, 392 k-points, light settings) to 34 s (5 atoms, 972 k-points, spin-polarised) on 4 vCPUs (Intel Xeon), summing to 6.6 min.", "r²SCAN relaxation (5 atoms, 400 k-points, 6 steps): 18 s on 4 vCPUs (Intel Xeon).", "r²SCAN single point with band energies (5 atoms, 512 k-points, bands at 199 k-points): 15 s on 4 vCPUs (Intel Xeon).", "Together these used 30 vCPU-minutes."]}}